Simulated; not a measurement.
{"formula": "As2SeS2", "space_group": "P2_1/c", "property": "surface energy and band edges", "of": {"face": "(1 0 0)", "termination": "S, with As at 0.35 Å beneath it as cut"}, "method": {"name": "r²SCAN+rVV10 on a slab, with HSE06 for the band edges that are marked so", "program": "dft", "known_error": "In our tests on ten faces, ionisation energies were on average 0.4 eV off in HSE06 and 0.8 in r²SCAN, and up to 1.1 and 1.7 too low (MgO), and seven faces' affinities 0.3 and 0.4 eV off on average, and up to 0.9 and 1.2; the surface energy is untested."}, "notes": ["Layers, chains or molecules can stay where the learned potential left them, with forces under the limit, so the outer atoms' moves are unsure.", "The cut breaks no bond between nearest neighbours.", "The slab is bare and stoichiometric. A learned potential (PET-OMat) chose its cut and starting positions, from which r²SCAN+rVV10 relaxed it, with its middle held. A reconstruction may have been missed.", "The remaining notes are on the crystal's structure and ground state.", "The gap in r²SCAN+rVV10 is typically 20 to 30% too narrow, by our tests."], "caution": "The crystal's structure or ground state is in some doubt; see the notes after the results.", "structure": {"cell": {"a": 4.483, "b": 9.459, "c": 11.922, "beta": 107.48}, "sites": [["As", "4e", 0.053, 0.1288, 0.2786], ["As", "4e", 0.288, 0.673, 0.9832], ["Se", "4e", 0.1803, 0.0825, 0.6633], ["S", "4e", 0.0603, 0.7044, 0.5987], ["S", "4e", 0.3688, 0.6313, 0.3831]], "relaxed_in": "r²SCAN+rVV10", "starting_structure": "a calculated one from the Materials Project", "slab": {"atoms": 100, "thickness_A": 21.4, "surface_cell": {"a": 9.46, "b": 11.92, "gamma": 90.0}}}, "values": {"surface_energy_J_per_m2": 0.18, "cleavage_energy_meV_per_A2": 22.0, "ionisation_energy_eV": 5.58, "electron_affinity_eV": 4.35, "ionisation_energy_hse06_eV": 5.89, "electron_affinity_hse06_eV": 4.1, "gap_at_face_eV": 1.23, "tensile_surface_stress_averaged_over_directions_N_per_m": 0.2, "outer_atoms_move_out_from_slab_middle_A": {"S": 0.12}}, "ground_state": {"method": "r²SCAN+rVV10", "program": "dft", "energy_above_hull_meV_per_atom": 20, "magnetic_order": "none"}, "notes_on_the_results": {"notes": ["The remaining notes are on the crystal's structure and ground state.", "The crystal's relaxation moved far from the starting structure.", "The crystal lies 20 meV per atom above another structure of this formula, one from our own calculations in space group P2_1/c too but with its atoms arranged differently."]}, "run_times": {"this_property": ["The learned potential PET-OMat, first guess at the structure, which DFT may not use (20 atoms): 12 s on 4 vCPUs (AMD EPYC).", "The learned potential PET-OMat, screening and relaxations of candidate slabs, 3 runs (at most 128 atoms): from 1.8 min (1 face) to 7.1 min (14 faces) on 16 vCPUs, summing to 12 min.", "r²SCAN+rVV10 relaxation in a fixed cell, 10 runs (4 k-points, cell with vacuum): from 30 s (60 atoms, 6 steps) to 4.3 min (60 atoms, 19 steps) on 16 vCPUs, summing to 25 min.", "r²SCAN+rVV10 single point, 17 runs: from 4 s (20 atoms, 36 k-points) to 49 s (60 atoms, 6 k-points, cell with vacuum) on 16 vCPUs, summing to 7.5 min.", "r²SCAN+rVV10 single point (20 atoms, 28 k-points): 27 s on 4 vCPUs (Intel Xeon).", "r²SCAN+rVV10 single point with band energies, 6 runs: from 11 s (20 atoms, 45 k-points, bands at 1 k-point) to 3.1 min (100 atoms, 6 k-points, bands at 12 k-points, cell with vacuum) on 16 vCPUs, summing to 12 min.", "r²SCAN+rVV10 single point with band energies (20 atoms, 20 k-points, bands at 1 k-point): 14 s on 4 vCPUs (Intel Xeon).", "HSE06 single point with band energies (20 atoms, 45 k-points, bands at 2 k-points): 28 s on 32 vCPUs (AMD EPYC).", "HSE06 single point, 5 runs (60 atoms, cell with vacuum): from 1.8 min to 7.4 min (both of those: 4 k-points) on 16 vCPUs, summing to 20 min.", "Together these used 21 vCPU-hours.", "These runs were for 5 cuts of its faces together."]}}